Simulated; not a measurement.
{"formula": "Sr4Pd3Ga", "space_group": "Pmm2", "property": "orbital make-up of the electronic states", "method": {"name": "r²SCAN, with Löwdin's projections of the states", "program": "our DFT code", "known_error": "In our tests on 61 crystals, our DFT code and VASP agreed within 0.05 eV on a centre and 1 point on a share nine times in ten, but another choice of orbitals often changes a share by 10 to 60% of itself, and typically moves a centre by 0.1 eV, or by 0.3 for an early metal's d and 0.7 for a metal's p."}, "notes": ["Our DFT code projects the states on free atoms' orbitals, made orthogonal by Löwdin's method, and our own script averages over energy, so counts and shares are approximate.", "A shell's centre is the mean energy of the middle 80% of its filled states, over all its element's atoms, and its marks are the means around their 10% and 90% points. Its count includes its share of the bonds, so a formally empty shell has one too.", "Energies are from the Fermi level, and states are counted down to −12 eV, or −17 for Ga 4s and Ga 4p. A shell may have gaps between its marks, so its centre is a mean and needn't be a level. Weight in a distant band can pull a mark far out, and the centre too.", "Densities of states are of both spins, and are converged to about 5%, except beside narrow peaks and in dips. Those at the Fermi level are averaged over about 0.1 eV, so beside a steep edge they take in its tail.", "The rest of the states lies in shells that aren't named, such as most elements' outer s, or in no orbital, as between the atoms. Most metals' empty p shells aren't projected on, so their neighbours' counts and shares take in part of that weight.", "The empty d shell of Sr is projected on for the shares, and not for the counts.", "The d shell of Sr is wide enough to take in part of the neighbours' states, so its weight at the Fermi level can be too high."], "structure": {"cell": {"a": 4.389, "b": 4.483, "c": 11.61}, "sites": [["Sr", "1a", 0, 0, 0], ["Sr", "1b", 0, 0.5, 0.2976], ["Sr", "1c", 0.5, 0, 0.5145], ["Sr", "1d", 0.5, 0.5, 0.7776], ["Pd", "1a", 0, 0, 0.7183], ["Pd", "1b", 0, 0.5, 0.5735], ["Pd", "1c", 0.5, 0, 0.1976], ["Ga", "1d", 0.5, 0.5, 0.0943]], "relaxed_in": "r²SCAN", "starting_structure": "a calculated one from the Alexandria database"}, "values": {"filled_shells": {"Pd 4d": {"electrons_per_atom": 9.7, "centre_eV": -2.65, "lower_mark_eV": -3.3, "upper_mark_eV": -1.6}, "Ga 4s": {"electrons_per_atom": 1.6, "centre_eV": -6.13, "lower_mark_eV": -7.1, "upper_mark_eV": -1.8}, "Ga 4p": {"electrons_per_atom": 2.8, "centre_eV": -1.7, "lower_mark_eV": -3.5, "upper_mark_eV": -0.3}}, "states_at_the_fermi_level_per_eV_per_atom": 0.38, "mean_states_per_eV_per_atom_in_ranges_from_the_fermi_level": {"−1.5 to 0 eV": 0.56, "−0.3 to 0 eV": 0.45, "0 to 0.3 eV": 0.49, "0 to 1.5 eV": 0.63}, "shares_at_the_fermi_level_percent": {"Sr 4d": 40, "Ga 4p": 24, "Pd 4d": 10, "Ga 4s": 1, "the rest": 25}, "states_at_the_fermi_level_per_eV_per_atom_of_its_element": {"Sr 4d": 0.31, "Pd 4d": 0.11, "Ga 4s": 0.025, "Ga 4p": 0.73}}, "ground_state": {"method": "r²SCAN", "program": "our DFT code", "energy_above_hull_meV_per_atom": 33, "magnetic_order": "none"}, "notes_on_the_results": {"notes": ["Within 1.5 eV of the Fermi level the density of states, per eV and atom and averaged over about 0.1 eV, is highest (1.14) at −1.45 eV. Within 1.5 eV of the Fermi level it is lowest (0.26) at −0.80 eV."]}, "run_times": {"this_property": ["Our DFT code, r²SCAN single point with density of states, 2 runs (8 atoms, 192 k-points, 1,350-point k-mesh for the density of states): 41 to 43 s each on 16 vCPUs (AMD EPYC).", "Of these, the runs added for the analysis of the shells (methods run: r²SCAN) used 11 vCPU-minutes.", "Of these, the runs added for the analysis of the Fermi level (methods run: r²SCAN) used 11 vCPU-minutes.", "A calculation may also rest on runs that weren't added for it."]}}